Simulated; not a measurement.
{"formula": "AuZn3", "space_group": "Pm-3n", "property": "electric field gradients and quadrupole couplings", "method": {"name": "r²SCAN", "program": "dft", "known_error": "These runs use's own PAW data, which differ from the ground state's."}, "notes": ["The gradients are for atoms at rest. Vzz is the tensor's principal value of largest size. A coupling is the size of eQVzz/h, for the isotope's tabulated quadrupole moment Q (Stone, IAEA, INDC(NDS)-0833, 2021). A site's number counts its element's sites in the structure's order.", "Spin–orbit coupling is left out, which can move the gradients at and beside Au. In our tests it moved some heavy elements' by next to nothing, and Bi's in Bi₂Se₃ by over half."], "caution": "Some of these results are doubtful; see the notes after them.", "structure": {"cell": {"a": 7.851}, "sites": [["Au", "2a", 0, 0, 0], ["Au", "6c", 0.25, 0, 0.5], ["Zn", "24k", 0, 0.1637, 0.3001]], "relaxed_in": "r²SCAN", "starting_structure": "a measured one from the Crystallography Open Database"}, "values": {"sites": {"Au1": {"Vzz_1e21_V_per_m2": 0.0}, "Au2": {"Vzz_1e21_V_per_m2": 14.2, "asymmetry": 0.0, "Vzz_axis": "along ⟨100⟩", "isotope": "197Au", "quadrupole_coupling_size_MHz": 188, "highest_NQR_line_MHz": 94.2}, "Zn": {"Vzz_1e21_V_per_m2": -3.68, "asymmetry": 0.64, "isotope": "67Zn", "quadrupole_coupling_size_MHz": 10.9, "highest_NQR_line_MHz": 3.05}}}, "ground_state": {"method": "r²SCAN", "program": "dft", "energy_above_hull_meV_per_atom": 0, "magnetic_order": "none"}, "notes_on_the_results": {"notes": ["By Löwdin's projections in the DFT code, Au2's d orbitals hold 9.75 electrons, and dxy + dx²−y² − (dxz + dyz)/2 − dz² is −0.02, with z along the axis of Vzz. These counts move charge from anions to cations, so they compare only between sites with like neighbours, and to about 0.03 electron. A positive imbalance makes Vzz more positive, but uneven p orbitals, which aren't counted, often outweigh it.", "The gradient at Au2 is less sure than the known error says. Those of linear gold(I) were 11 to 38% too small, and those of square-planar gold(III) up to 1.9 mm/s off, most of all where the measured one is near zero.", "At Zn, a coarser mesh of k-points may change the gradient by up to a quarter, or by 0.04 × 10²¹ V/m² where it is small.", "The remaining notes are on the crystal's structure and ground state.", "Learned potentials relaxed some other structures of this formula and put them higher, and DFT didn't calculate them, so one may still be lower."]}, "run_times": {"this_property": ["r²SCAN single point with electric field gradients (32 atoms, 256 k-points): 1.9 min on 4 vCPUs (Intel Xeon).", "r²SCAN single point with electric field gradients on a coarser k-mesh as a check (32 atoms, 108 k-points): 29 s on 4 vCPUs (Intel Xeon).", "r²SCAN single point (32 atoms, 256 k-points): 29 s on 16 vCPUs (AMD EPYC).", "Together these used 17 vCPU-minutes."]}}